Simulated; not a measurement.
{"formula": "MgPd5Ag2", "space_group": "I4/mmm", "property": "plasma frequency and Fermi velocity", "method": {"name": "r²SCAN", "program": "The DFT code and BoltzTraP2 26.3.1", "known_error": "In our tests on 28 metals, its plasma frequencies missed the measured ones by 13% in the median and were mostly too high, most of all in the magnets Fe and FeSn, at 1.7 and 2.6 times the measured."}, "notes": ["BoltzTraP2 interpolated the bands from 2669 irreducible k-points. The sums over the Fermi surface are at 300 K, without spin–orbit coupling. The plasma frequency is Drude's, unscreened. All electrons are taken to have one mean free path λ, which isn't calculated. Correlations that make electrons heavier are left out."], "values": {"plasma_frequency_eV": 4.77, "rms_fermi_velocity_1e5_m_per_s": 4.36, "resistivity_times_mean_free_path_1e-16_ohm_m2": 12.6, "lowest_plasma_frequency_eV": 4.04, "highest_plasma_frequency_eV": 5.09, "resistivity_times_mean_free_path_along_best_axis_1e-16_ohm_m2": 10.9, "resistivity_times_mean_free_path_along_worst_axis_1e-16_ohm_m2": 18.3}, "structure": {"cell": {"a": 3.95, "c": 15.99}, "sites": [["Mg", "2a", 0, 0, 0], ["Pd", "2b", 0, 0, 0.5], ["Pd", "8g", 0, 0.5, 0.1216], ["Ag", "4e", 0, 0, 0.2498]], "relaxed_in": "r²SCAN", "starting_structure": "a calculated one from the Alexandria database"}, "ground_state": {"method": "r²SCAN", "program": "dft", "energy_above_hull_meV_per_atom": 7, "magnetic_order": "none"}, "notes_on_the_results": {"notes": ["The plasma frequency is 5.09 eV in the ab plane and 4.04 along c, with a root mean square of 4.77. On their own k-mesh, these sums have 0.71 states per eV and atom at the Fermi level.", "The resistivity times λ is 10.9 × 10⁻¹⁶ Ω m² in the ab plane and 18.3 along c, with a harmonic mean of 12.6."]}, "run_times": {"this_property": ["r²SCAN single point with band energies, 2 runs (8 atoms, 400 k-points): 17 s (bands at 65 k-points) and 23 s (bands at 161 k-points) on 4 vCPUs (AMD EPYC).", "r²SCAN single point with band energies, 9 runs (8 atoms, 400 k-points): from 12 s (bands at 320 k-points) to 20 s (bands at 1,066 k-points) on 16 vCPUs (AMD EPYC), summing to 2.2 min.", "BoltzTraP2, band interpolation and Boltzmann transport, 5 runs (8 atoms, 7 bands): from 12 s (65 irreducible k-points) to 76 s (2,669 irreducible k-points) on 4 vCPUs (AMD EPYC), summing to 2.5 min.", "Together these used 47 vCPU-minutes."]}}